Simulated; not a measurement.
{"formula": "Y3Rh2Ir7", "space_group": "R-3m", "property": "Mössbauer parameters", "of": {"nucleus": "193Ir"}, "method": {"name": "r²SCAN", "program": "dft", "known_error": "These runs use's own PAW data, which differ from the ground state's."}, "notes": ["Spin–orbit coupling is left out, which can move the gradients at and beside Ir. In our tests it moved some heavy elements' by next to nothing, and Bi's in Bi₂Se₃ by over half."], "structure": {"cell": {"a": 5.259, "c": 26.166}, "sites": [["Y", "3a", 0, 0, 0], ["Y", "6c", 0, 0, 0.1393], ["Rh", "6c", 0, 0, 0.3328], ["Ir", "3b", 0, 0, 0.5], ["Ir", "18h", 0.167, 0.833, 0.2513]], "relaxed_in": "r²SCAN", "starting_structure": "a guess, made by putting other elements into another crystal's structure, and relaxing or resizing it with learned potentials"}, "values": {"sites": {"Ir1": {"isomer_shift_mm_per_s": 0.92, "quadrupole_splitting_mm_per_s": -2.52, "Vzz_1e21_V_per_m2": -16.3, "asymmetry": 0, "Vzz_axis": "along c"}, "Ir2": {"isomer_shift_mm_per_s": 1.2, "quadrupole_splitting_mm_per_s": -2.52, "Vzz_1e21_V_per_m2": -16.2, "asymmetry": 0.21, "Vzz_axis": "at 35° to its shortest bond (to Ir)"}}, "mean_isomer_shift_mm_per_s": 1.16}, "ground_state": {"method": "r²SCAN", "program": "dft", "energy_above_hull_meV_per_atom": 0, "magnetic_order": "none"}, "notes_on_the_results": {"notes": ["The parameters are for atoms at rest. Velocities are for the γ ray of 73 keV. The splitting has the sign of eQVzz, for the ground level's tabulated quadrupole moment Q of +751 mb (Stone, IAEA, INDC(NDS)-0833, 2021). A site's number counts its element's sites in the structure's order.", "By Löwdin's projections in the DFT code, Ir1's d orbitals hold 7.97 electrons, and dxy + dx²−y² − (dxz + dyz)/2 − dz² is +0.28, with z along the axis of Vzz; Ir2's d orbitals hold 7.94 electrons, and dxy + dx²−y² − (dxz + dyz)/2 − dz² is +0.23, with z along the axis of Vzz. These counts move charge from anions to cations, so they compare only between sites with like neighbours, and to about 0.03 electron. A positive imbalance makes Vzz more positive, but uneven p orbitals, which aren't counted, often outweigh it.", "The isomer shift is against Ir metal, from the density at the nucleus by a straight line that is fitted to the measured shifts of 7 sites. So few sites make the known error itself unsure, and five of them are complex ions, which we calculated in salts of our own choice."]}, "run_times": {"this_property": ["r²SCAN single point with electric field gradients (12 atoms, 864 k-points): 2.0 min on 4 vCPUs (Intel Xeon).", "r²SCAN single point with electric field gradients on a coarser k-mesh as a check (12 atoms, 500 k-points): 52 s on 4 vCPUs (Intel Xeon).", "r²SCAN single point (12 atoms, 500 k-points): 39 s on 4 vCPUs (AMD EPYC).", "Together these used 14 vCPU-minutes."]}}